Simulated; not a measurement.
{"formula": "Cu2InGaTe4", "space_group": "I-42m", "property": "lattice thermal conductivity", "of": {"temperature_K": 600}, "method": {"name": "the phonons' Boltzmann equation with three-phonon, four-phonon and isotope scattering, and wave-like tunnelling between branches, on forces from r²SCAN+rVV10", "program": "The DFT code, phono3py 4.13 and FourPhonon 1.3, with our own scripts for the force constants", "known_error": "In our test of r²SCAN near 300 K on 44 crystals that are bonded in three dimensions, it lay typically 13% above single crystals' measured values and 50% above polycrystals', and one in ten was off by a factor of 2."}, "notes": ["In and Ga are ordered here on sites with like surroundings, over which a real sample may mix them at random. The conductivity is the ordered model's. Scattering by disorder is left out, so the disordered alloy's may be several times lower, above all where it mixes unlike masses.", "The conductivity is a mean over directions, for the perfect lattice as it is at 0 K, whether or not that survives to this temperature.", "The force constants were fitted to the forces in 140 randomly displaced supercells, with Born charges found by perturbation theory with r²SCAN.", "The strongest bonds set the cubic forces' share, which says little of a loosely held atom.", "The carriers' medians are weighted by the heat that each mode carries, and that of the free path needn't be the product of the other two. These medians follow whichever modes still carry the heat, so more scattering can raise them.", "Branches are counted from the lowest at each wavevector.", "The phonons' mesh has 1,210 wavevectors, and a listed mode's share of the heat is that of all its equivalent wavevectors together. The modes nearest Γ also stand for the longer waves that the mesh misses, so their shares, and those of the lowest frequencies, depend on the mesh. The four-phonon rates are sampled at random, so the lifetime and share of a mode that is scattered mostly that way can be far off.", "Tunnelling between branches is in the conductivity, and is left out of the shares of the heat and of the medians.", "The grains' walls are taken to scatter every phonon. The values by axis within one grain have the bulk crystal's tunnelling.", "Wavevectors q are in the reciprocal axes of the conventional cell.", "The values leave out spin–orbit coupling.", "The remaining notes are on the crystal's structure and ground state.", "The ground state's two gaps alone don't show whether spin–orbit coupling has inverted the bands.", "r²SCAN+rVV10 puts Cu's and Ag's filled d levels too high, so such a compound's gap is typically 0.6 to 1.1 eV too narrow, and can close.", "With spin–orbit coupling a gap in r²SCAN+rVV10 is usually too narrow, unless the bands are inverted, so it needn't be nearer the real one than the gap without."], "caution": "Some of these results are doubtful; see the notes after them.", "values": {"conductivity_W_per_m_K": 4.1, "conductivity_by_axis_W_per_m_K": {"a": 4.4, "b": 4.4, "c": 3.5}, "isotopically_pure_conductivity_W_per_m_K": 4.1, "conductivity_in_100_nm_grains_W_per_m_K": 2.3, "conductivity_by_axis_within_one_100_nm_grain_W_per_m_K": {"a": 2.5, "b": 2.5, "c": 1.9}, "frequency_below_which_heat_is_carried_in_100_nm_grains_cm-1": {"50%": 42, "90%": 90}, "percent_of_heat_by_the_lowest_three_branches_in_100_nm_grains": 61, "lattice_thermal_diffusivity_mm2_per_s": 2.8, "isochoric_heat_capacity_MJ_per_m3_K": 1.45, "heat_carriers": {"median_free_path_nm": 63, "median_speed_km_per_s": 2.0, "median_lifetime_ps": 34, "percent_of_heat_capacity_that_carries_half_the_heat": 0.89}, "frequency_below_which_heat_is_carried_cm-1": {"50%": 31, "90%": 75}, "percent_of_heat_by_frequency_cm-1": {"0 to 20": 30, "20 to 30": 19, "30 to 40": 18, "40 to 50": 10, "50 to 60": 6, "60 to 70": 5, "70 to 80": 2, "80 to 90": 3, "90 to 100": 2, "over 100": 4}, "percent_of_heat_by_branch": {"1": 29, "2": 26, "3": 21, "4": 2, "5": 2, "6": 4, "7 to 24": 15}, "modes_that_carry_the_most_heat": [{"branch": 3, "at": "q = (1/11, 0, 0)", "equivalent_wavevectors": 4, "frequency_cm-1": 18, "speed_km_per_s": 3.5, "lifetime_ps": 130, "percent_of_heat": 4.2}, {"branch": 1, "at": "q = (1/11, 0, 0)", "equivalent_wavevectors": 4, "frequency_cm-1": 11, "speed_km_per_s": 2.2, "lifetime_ps": 300, "percent_of_heat": 4.0}, {"branch": 3, "at": "q = (1/11, 0, 1/5)", "equivalent_wavevectors": 8, "frequency_cm-1": 29, "speed_km_per_s": 3.7, "lifetime_ps": 58, "percent_of_heat": 4.0}, {"branch": 2, "at": "q = (1/11, 0, 0)", "equivalent_wavevectors": 4, "frequency_cm-1": 12, "speed_km_per_s": 2.2, "lifetime_ps": 280, "percent_of_heat": 3.8}, {"branch": 1, "at": "q = (1/11, 0, 1/5)", "equivalent_wavevectors": 8, "frequency_cm-1": 12, "speed_km_per_s": 1.6, "lifetime_ps": 240, "percent_of_heat": 2.8}, {"branch": 3, "at": "q = (1/11, 1/11, 0)", "equivalent_wavevectors": 4, "frequency_cm-1": 27, "speed_km_per_s": 3.8, "lifetime_ps": 71, "percent_of_heat": 2.4}, {"branch": 3, "at": "q = (1/11, 1/11, 1/5)", "equivalent_wavevectors": 8, "frequency_cm-1": 36, "speed_km_per_s": 3.9, "lifetime_ps": 34, "percent_of_heat": 2.2}, {"branch": 3, "at": "q = (0, 0, 1/5)", "equivalent_wavevectors": 2, "frequency_cm-1": 19, "speed_km_per_s": 3.5, "lifetime_ps": 110, "percent_of_heat": 2.1}], "heat_capacity_weighted_anharmonic_linewidth_percent_of_frequency": 3.5, "that_linewidth_without_four_phonon_scattering_percent": 1.6, "cubic_forces_at_classical_thermal_displacements_percent_of_harmonic": 30, "four_phonon_percent_of_heat_carrying_phonons_scattering": 28, "tunnelling_percent_of_conductivity": 3}, "structure": {"cell": {"a": 6.108, "c": 12.145}, "sites": [["Cu", "4d", 0, 0.5, 0.25], ["In", "2a", 0, 0, 0], ["Ga", "2b", 0, 0, 0.5], ["Te", "8i", 0.2376, 0.2376, 0.3631]], "relaxed_in": "r²SCAN+rVV10", "starting_structure": "a calculated one from the Alexandria database"}, "ground_state": {"method": "r²SCAN+rVV10", "program": "dft", "energy_above_hull_meV_per_atom": 4, "magnetic_order": "none"}, "notes_on_the_results": {"notes": ["The conductivity would be 44% higher without four-phonon scattering, and 1% lower in the relaxation-time approximation.", "Our own correction for the longest sound waves, which phono3py's mesh samples poorly, gives 13% of the conductivity.", "Tunnelling isn't calculated again for the mean values without four-phonon scattering, with one isotope of each element and in grains, but is held at 0.14 W/(m K).", "By the fitted force constants, the lowest optical mode at Γ is 49 cm⁻¹, moving the atoms mostly perpendicular to c, with 51% of its kinetic energy on Te, 22% on Cu and 22% on In; and the lowest mode of the waves that double the cell, at q = (1/2, 1/2, 0), is 37 cm⁻¹, moving the atoms mostly perpendicular to c, with 62% of its kinetic energy on Te and 38% on Cu. Under 40 cm⁻¹ the fit can be off by tens of cm⁻¹, and can hide a weak instability.", "A separate calculation of its harmonic spectrum, by frozen waves, found no imaginary mode at its own wavevectors."]}, "run_times": {"this_property": ["Drawing of randomly displaced supercells: 1 s on 4 vCPUs (AMD EPYC).", "r²SCAN+rVV10 single point, 144 runs: from 19 s (24 atoms, 32 k-points) to 97 s (40 atoms, 60 k-points) on 16 vCPUs, summing to 79 min.", "r²SCAN DFPT permittivity and Born charges with their ground state (8 atoms, 200 k-points, further k-points of its own for the field's response): 75 s on 16 vCPUs (AMD EPYC).", "phono3py and FourPhonon, phonon Boltzmann transport with three-phonon scattering and randomly sampled four-phonon processes, after a fit of force constants to given forces (8 atoms, 1,210 three-phonon q-points): 5.5 min on 16 vCPUs (AMD EPYC).", "Together these used 23 vCPU-hours."]}}